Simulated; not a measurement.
{"formula": "ZrIr4Ga3", "space_group": "P4/mmm", "property": "optical response and colour of a metal", "method": {"name": "r²SCAN", "program": "dft", "known_error": "In our tests on 21 metals, its reflectance near 633 nm missed the measured one by 4 percentage points in the median, but by 19 to 28 in copper, TiN and AuAl₂, and in an earlier test by 38 in VN."}, "notes": ["The spectrum is that of independent particles, without local fields or spin–orbit coupling. The free electrons' damping isn't calculated, but taken as 0.1 eV. The transitions between bands are smeared by 0.1 eV, and their lifetimes, which would smooth peaks and dips, are left out.", "A reflectance is a flat surface's at normal incidence, and the colour is that of its mirror reflection in daylight. They and ε are means over polarisations. The film is free-standing and has that mean ε, and the sunlight is AM1.5G. The sphere is far smaller than the wavelength, and a value for a range is a mean over photon energy.", "The lowest plasmon is taken as the first energy at which ε₁ rises through zero with an ε₂ under 2, or under 5 if that zero is sharp. The strongest peak of energy loss can lie far higher. Over 8 eV ε₁ often grazes zero, so the plasmon can be many eV wide, and another zero could have counted. Its energy hasn't been tested against measurement."], "structure": {"cell": {"a": 4.161, "c": 6.848}, "sites": [["Zr", "1a", 0, 0, 0], ["Ir", "4i", 0, 0.5, 0.2685], ["Ga", "1b", 0, 0, 0.5], ["Ga", "1c", 0.5, 0.5, 0], ["Ga", "1d", 0.5, 0.5, 0.5]], "relaxed_in": "r²SCAN", "starting_structure": "a calculated one from the Alexandria database"}, "values": {"unscreened_plasma_energy_of_free_electrons_eV": 5.31, "least_unscreened_plasma_energy_over_polarisations_eV": 4.19, "polarisation_of_plasmon_and_onset": "along c", "lowest_plasmon_eV": 19.96, "interband_onset_eV": null, "reflectance_percent": {"450 nm": 48, "550 nm": 49, "633 nm": 49, "650 nm": 49}, "permittivity_at_633_nm": {"ε1": 8.9, "ε2": 19}, "interband_ε2": {"0.5 eV": 35, "0.75 eV": 22, "1 eV": 18, "1.25 eV": 12, "1.5 eV": 11, "2 eV": 19, "3 eV": 19, "5 eV": 11}, "colour_CIELAB": {"L*": 75, "a*": 1, "b*": 0, "C*": 1}, "sunlight_absorbed_by_an_opaque_piece_percent": 46, "daylight_through_a_10_nm_film_percent": 24, "width_of_hyperbolic_range_eV": 0.28, "absorption_of_a_small_sphere_in_water_um2_per_um3": {"400 to 700 nm": 11, "700 to 1350 nm": 5.5}, "mean_interband_ε2_from_800_to_2500_nm": 19}, "ground_state": {"method": "r²SCAN", "program": "dft", "energy_above_hull_meV_per_atom": 43, "magnetic_order": "none"}, "notes_on_the_results": {"notes": ["The free electrons' plasma energy is 5.31 eV (4.2 across c and 7.0 along c). The plasmon is given for light polarised along c, where the crystal conducts best. That polarisation's ε₁ first rises through zero at 1.96 eV, but with an ε₂ of 14 that is too damped to count as a plasmon. The lowest zero that is sharp, or has little loss, is the plasmon at 19.96 eV.", "Up to 8 eV, the mean ε₂ of the transitions between bands has a local peak of 19 at 3.0 eV. For light polarised along c, the ε₂ of the transitions between bands is already over 1 at 0.3 eV, the lowest energy that is looked at, so no onset is given. A clear window, in which it stays under 1 just above the plasmon, is looked for only where the plasmon lies under 5 eV.", "Between 0.5 and 5 eV, a small sphere of it in water absorbs with its most prominent peak at 1.05 eV, where its cross-section for each volume is 7.4 μm² per μm³ and ε is −0.58 + 10i for the polarisation that absorbs most. By 5 eV that cross-section has risen further, to 44. The sphere's plasmon needs ε₁ near −3.5 and a small ε₂.", "From 1.27 eV to 1.55 eV the crystal is hyperbolic: ε₁ is negative for one polarisation and positive for another, and in both larger in size than ε₂. The loss matters least at 1.32 eV, where ε is 9.9 + 8.0i across c and −25 + 22i along c. Its lower end is set by the positive ε₁, and just beyond it ε is 7.9 + 8.2i across c. Its upper end is set by the negative ε₁, and just beyond it ε is −15 + 15i along c."]}, "run_times": {"this_property": ["r²SCAN single point with independent-particle optics (8 atoms, 512 k-points, 123 bands, k·p interpolation between the k-points): 84 s on 4 vCPUs (AMD EPYC)."]}}